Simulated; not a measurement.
{"formula": "Pb2ZrTiO6", "space_group": "R3m", "property": "a dopant's or impurity's charge states, levels and formation energy", "of": {"defect": "Cu on Pb's site", "site": ["Pb", "3a", 0, 0, 0.4975]}, "series": ["Guests on Pb's site in Pb2ZrTiO6 (R3m)", "Cu on Pb's site in different crystals"], "results": {"r²SCAN": {"method": {"name": "r²SCAN supercell at one k-point, searched from several starting structures in PBEsol, corrected for its size, and set against HSE06's band edges, with the energies of the states that are stable or nearly so from a larger supercell of 130 atoms", "program": "VASP 6.6.1 for the supercells and the alignment of the band edges, and our DFT code for the host's permittivities, gap in HSE06 and competing phases, with our own scripts for the search, the relaxations and the size correction", "known_error": "As it's run here, against 45 measured levels of 3d metals on a site (19 in Si or Ge), this method was 0.21 eV off on average, or 17% of the gap (101% at worst), and mostly too high, where guessing mid-gap is 24% off. Any that it didn't find in the gap (8) count as at its edge. That missed our pass mark, since it often mistook the change from one guest to another. As it's run here, 30 levels of 3d metals were 0.19 eV from measured ones on average, or 22% of their mean depth, and mostly too high. Any that it didn't find in the gap (1) count as at its edge. The tests of the method as it's run here weren't blind: the calculation, and our rules for which values count, were refined after results on those cases had been seen, though nothing was fitted to them. With earlier builds and no larger supercell, a blind test passed our mark on 28 levels of Ti to Cu, nearly all in tetrahedral semiconductors, whose depths were 0.18 eV from measured ones on average (21% of the mean depth), though both in gaps of over 3.5 eV were 0.8 eV too high. Formation energies were checked only for 8 interstitial 3d metals in Si, and were 0.43 eV (16%) from measured ones on average, and mostly too low.", "formation_energies": "They are VASP's, all lowered by 0.10 eV, which is our DFT code's difference from it on single points at a charge of 0, each with its own elements. That is because VASP's PAW files here are lighter."}, "values": {"host_band_gap_in_HSE06_eV": 3.88, "stable_charges": [1, 0, -1, -3], "further_charges_may_be_stable": true, "transition_levels": [{"charges": "+1/0", "above_valence_band_eV": 1.03, "below_conduction_band_eV": 2.85}, {"charges": "0/-1", "above_valence_band_eV": 2.16, "below_conduction_band_eV": 1.72}, {"charges": "-1/-3", "above_valence_band_eV": 3.69, "below_conduction_band_eV": 0.19}], "formation_energy_with_fermi_level_at_valence_band_top_eV": {"+1": -0.06, "0": 0.97, "-1": 3.13, "-3": 10.51}, "formation_energy_with_fermi_level_in_mid_gap_eV": 0.97, "growth_for_these_energies": {"favours_the_defect": "most", "chemical_potentials_from_elements_at_0_K_eV": {"Cu": -0.47, "Pb": -1.39}, "in_equilibrium_with": ["the phases into which the crystal would decompose, in its place", "solid CuO from the Materials Project", "solid PbO from the Materials Project"]}, "unpaired_electrons": {"+1": 0, "0": 1, "-1": 0, "-3": 0}, "capture_of_a_carrier": {"charge_before": -1, "captures": "hole", "zero_phonon_line_eV": 2.16, "relaxation_energy_eV": 1.32, "mean_phonon_energy_meV": null, "huang_rhys_factor": null, "classical_barrier_to_nonradiative_capture_eV": 0.13, "emission_peak_if_radiative_eV": 0.84, "emission_width_at_300_K_eV": null}}, "bader_charges": {"method": "Bader's partition of r²SCAN's density in our DFT code, on VASP's structures and spins, in units of e. They are usually much smaller than formal charges.", "by_the_cell's_charge": {"+1": {"guest": 1.26, "atom_that_it_replaces": 1.4, "nearest_neighbours": [{"element": "O", "count": 4, "mean_charge": -1.18, "in_the_perfect_crystal": -1.3}]}, "0": {"guest": 1.1, "atom_that_it_replaces": 1.4, "nearest_neighbours": [{"element": "O", "count": 4, "mean_charge": -1.27, "in_the_perfect_crystal": -1.3}]}, "−1": {"guest": 0.69, "atom_that_it_replaces": 1.4, "nearest_neighbours": [{"element": "O", "count": 3, "mean_charge": -1.29, "in_the_perfect_crystal": -1.29}]}, "−3": {"guest": 0.04, "atom_that_it_replaces": 1.4, "nearest_neighbours": [{"element": "O", "count": 2, "mean_charge": -1.3, "in_the_perfect_crystal": -1.28}]}}}, "second_code": {"method": "Our DFT code repeated the stable states in r²SCAN as single points on VASP's structures and spins, with its own PAW files and its own energies of the elements. It then searched each for a lower electronic state, with the spin free and the atoms held. The structures, the band edges, any change in a larger supercell and any hydrogen-like estimate are taken from the first calculation, so those aren't checked.", "levels_above_valence_band": {"(+1/0)": {"VASP_eV": 1.03, "dft_eV": 1.09, "difference_as_percent_of_the_gap": 1.8}, "(0/−1)": {"VASP_eV": 2.16, "dft_eV": 2.24, "difference_as_percent_of_the_gap": 2.0}}, "formation_energy_from_the_elements_in_mid_gap": {"VASP_eV": 1.99, "dft_eV": 1.89, "difference_as_percent": -5.0}, "search_by_charge": {"+1": "It found no state more than 0.05 eV lower.", "0": "It found no state more than 0.05 eV lower.", "−1": "It found no state more than 0.05 eV lower.", "−3": "It found no state more than 0.05 eV lower."}}, "g0w0": {"method": "Our DFT code ran G₀W₀ from r²SCAN, without spin–orbit coupling, on the host's own cell, with a k-mesh of 4×4×4, and on the defect's closed shells, with the supercell's 60 sites and one k-point. A closed shell's quasiparticle gives the level with the atoms held, and our own code corrects that for the cell's size, taking its charge as a point. VASP's energy of the relaxation that follows is added where an electron leaves, and subtracted where one arrives. A level that takes several electrons at once is the mean of its steps. These levels weren't converged in the cell's size or checked against measurements, and a d or f level can depend strongly on the functional from which G₀W₀ starts.", "host's_gap_eV": 4.11, "levels": {"(+1/0)": {"r²SCAN's_level_as_percent_of_HSE06's_gap": 26, "G₀W₀'s_level_above_its_valence_band_eV": 1.06, "as_percent_of_its_gap": 26, "steps": [{"from_charge": 1, "to_charge": 0, "G₀W₀'s_level_with_the_atoms_held_eV": 1.99, "r²SCAN's_relaxation_energy_eV": 0.95, "change_in_a_larger_supercell_eV": 0.02}]}, "(0/−1)": {"r²SCAN's_level_as_percent_of_HSE06's_gap": 56, "G₀W₀'s_level_above_its_valence_band_eV": 2.53, "as_percent_of_its_gap": 62, "steps": [{"from_charge": -1, "to_charge": 0, "G₀W₀'s_level_with_the_atoms_held_eV": 1.25, "r²SCAN's_relaxation_energy_eV": 1.32, "change_in_a_larger_supercell_eV": -0.04}]}}}}, "HSE06": {"method": {"name": "HSE06 supercell at one k-point, with the atoms relaxed from where r²SCAN left them after a search in PBEsol, and also from where the other hybrid did, and corrected for its size, with r²SCAN's changes of energy in a larger supercell of 130 atoms", "program": "Our DFT code, after the semilocal runs in VASP 6.6.1, with our own scripts for the search, the relaxations and the size correction", "known_error": "As it's run here, against 45 measured levels of 3d metals on a site (19 in Si or Ge), this method was 0.18 eV off on average, or 16% of the gap (101% at worst), where guessing mid-gap is 24% off. Any that it didn't find in the gap (7) count as at its edge. That missed our pass mark, since it often mistook the change from one guest to another. As it's run here, 30 levels of 3d metals were 0.18 eV from measured ones on average, or 21% of their mean depth. Any that it didn't find in the gap (5) count as at its edge. The tests of the method as it's run here weren't blind: the calculation, and our rules for which values count, were refined after results on those cases had been seen, though nothing was fitted to them."}, "values": {"host_band_gap_eV": 3.92, "stable_charges": null, "transition_levels": [{"charges": "+1/0", "above_valence_band_eV": null, "below_conduction_band_eV": null}, {"charges": "0/-1", "above_valence_band_eV": null, "below_conduction_band_eV": null}, {"charges": "-1/-3", "above_valence_band_eV": null, "below_conduction_band_eV": null}]}}, "DD-RSH-CAM": {"method": {"name": "DD-RSH-CAM supercell at one k-point, with the atoms relaxed from where r²SCAN left them after a search in PBEsol, and also from where the other hybrid did, and corrected for its size, with r²SCAN's changes of energy in a larger supercell of 130 atoms", "program": "Our DFT code, after the semilocal runs in VASP 6.6.1, with our own scripts for the search, the relaxations and the size correction", "known_error": "As it's run here, against 42 measured levels of 3d metals on a site (19 in Si or Ge), this method was 0.23 eV off on average, or 19% of the gap (89% at worst), where guessing mid-gap is 24% off. Any that it didn't find in the gap (7) count as at its edge. That missed our pass mark, since it often mistook the change from one guest to another. It gave no value for 3 more. As it's run here, 27 levels of 3d metals were 0.44 eV from measured ones on average, or 51% of their mean depth. We count that as a miss. Any that it didn't find in the gap (7) count as at its edge. It gave no value for 3 more, which may be the harder ones. The tests of the method as it's run here weren't blind: the calculation, and our rules for which values count, were refined after results on those cases had been seen, though nothing was fitted to them."}, "values": {"host_band_gap_eV": 4.42, "stable_charges": null, "transition_levels": [{"charges": "+1/0", "above_valence_band_eV": null, "below_conduction_band_eV": null}, {"charges": "0/-3", "above_valence_band_eV": null, "below_conduction_band_eV": null}]}}}, "agreement": "This defect has settled charges or levels only in r²SCAN, so no other functional confirms them.", "formation_energy_from_the_elements_in_mid_gap": {"about": "The guest comes from its element at 0 K, and any atom that it replaces returns to its own, so no compound limits their chemical potentials. The Fermi level is in the middle of HSE06's gap, and each method has its own lowest charge there. The elements have r²SCAN's structures and magnetic orders in each method, but for weak moments and moves worth under 0.05 eV, and any change that r²SCAN found in a larger supercell is added in each. Unless it's noted otherwise, the r²SCAN and rev-vdW-DF2 values are VASP's, shifted by our DFT code's difference from it on single points in r²SCAN. The HSE06 value comes from the same code and supercells as its levels, with no dispersion forces. The rev-vdW-DF2 value comes from single points in VASP on r²SCAN's structures and spins, at each charge within 0.5 eV of the lowest in r²SCAN. HSE06's and rev-vdW-DF2's formation energies haven't been checked against measurements. The charge in mid-gap is 0 in r²SCAN, −1 in rev-vdW-DF2.", "r²SCAN": {"program": "VASP, shifted towards our DFT code", "charge": 0, "energy_eV": 1.89}, "HSE06": {"no_value": "It isn't settled in this method."}, "rev-vdW-DF2": {"program": "VASP, shifted towards our DFT code", "charge": -1, "energy_eV": 1.99}, "agreement": {"on_the_sign": "they agree", "spread_eV": 0.1, "spread_as_percent_of_the_mean_size": 5}}, "explaining_quantities": {"about": "These are for the first supercell, and the charges that came out stable, except those whose energy is only an estimate. Each functional relaxes from the last one's structure, and stops once it's predicted to gain under 8 meV more (16 in r²SCAN, after its first step), so distances may be a few hundredths of an Å off its own minimum, or still the last one's. One k-point can split bonds that should be equal, by as much as 6% for a soft centre in a narrow gap, and so a splitting of that size doesn't show a real distortion. A guest's move off its site may be false too. Orbitals are Kohn–Sham ones at the supercell's one k-point, which misses the band edges, and count from that functional's own valence-band top with no correction for the cell's charge, so they aren't transition levels. The nearest atoms needn't all be bonded.", "host_band_edges_on_r²SCAN's_structure_with_the_mean_potentials_aligned": {"r²SCAN": {"valence_band_top_eV": 0.0, "conduction_band_bottom_eV": 2.99}, "HSE06": {"valence_band_top_eV": -0.43, "conduction_band_bottom_eV": 3.45}}, "host_static_permittivity_in_r²SCAN_principal_values": [30.0, 177.4, 177.4], "r²SCAN": {"moments_and_shares": "within VASP's atomic spheres", "nearest_atoms_of_the_replaced_atom_Å": {"O": [2.5, 2.5, 2.5, 2.88, 2.89, 2.89, 2.91, 2.91, 2.91]}, "by_charge": {"+1": {"nearest_atoms_Å": {"O": [1.84, 1.85, 1.85, 1.85], "Pb": [2.88], "Ti": [2.98, 2.98], "Zr": [2.98, 3.03]}, "guest_off_its_site_Å": 1.49, "largest_move_of_a_host_atom_Å": 0.33, "the_cell's_moment_μB": 0, "highest_filled_orbital": {"eV": -0.25, "percent_on_the_guest": 2}, "lowest_empty_orbital": {"eV": 0.92, "percent_on_the_guest": 46}}, "0": {"nearest_atoms_Å": {"O": [1.96, 1.96, 1.96, 1.96], "Pb": [2.92], "Zr": [2.93, 3.02], "Ti": [2.96, 2.97]}, "guest_off_its_site_Å": 1.44, "largest_move_of_a_host_atom_Å": 0.3, "the_cell's_moment_μB": 1, "moment_on_the_guest_μB": 0.58, "highest_filled_orbital": {"eV": 0.3, "percent_on_the_guest": 40}, "lowest_empty_orbital": {"eV": 1.98, "percent_on_the_guest": 64}}, "-1": {"nearest_atoms_Å": {"O": [1.92, 1.94, 2.17, 2.56], "Ti": [2.85, 3.03], "Pb": [2.9], "Zr": [2.93, 2.93]}, "guest_off_its_site_Å": 1.41, "largest_move_of_a_host_atom_Å": 0.32, "the_cell's_moment_μB": 0, "highest_filled_orbital": {"eV": 1.24, "percent_on_the_guest": 72}, "lowest_empty_orbital": {"eV": 3.06, "percent_on_the_guest": 1}}, "-3": {"nearest_atoms_Å": {"O": [2.03, 2.07, 2.71, 2.88], "Ti": [2.57, 3.03], "Pb": [2.73], "Zr": [2.81, 2.86]}, "guest_off_its_site_Å": 1.54, "largest_move_of_a_host_atom_Å": 0.78, "the_cell's_moment_μB": 0, "highest_filled_orbital": {"eV": 2.06, "percent_on_the_guest": 24}, "lowest_empty_orbital": {"eV": 3.0, "percent_on_the_guest": 1}}}}, "HSE06": {"moments_and_shares": "Hirshfeld's and Voronoi's, in our DFT code", "nearest_atoms_of_the_replaced_atom_Å": {"O": [2.47, 2.47, 2.48, 2.89, 2.9, 2.9, 2.92, 2.92, 2.93]}, "by_charge": {"+1": {"is_settled": false, "nearest_atoms_Å": {"O": [1.82, 1.83, 1.84, 1.84], "Pb": [2.88], "Zr": [2.96, 3.03], "Ti": [2.99, 2.99]}, "guest_off_its_site_Å": 1.51, "largest_move_of_a_host_atom_Å": 0.35, "the_cell's_moment_μB": 0, "highest_filled_orbital": {"eV": -0.27, "percent_on_the_guest": 1}, "lowest_empty_orbital": {"eV": 2.01, "percent_on_the_guest": 42}}, "0": {"is_settled": false, "nearest_atoms_Å": {"O": [1.95, 1.95, 1.96, 1.96], "Zr": [2.91, 3.04], "Pb": [2.96], "Ti": [2.97, 2.98]}, "guest_off_its_site_Å": 1.4, "largest_move_of_a_host_atom_Å": 0.28, "the_cell's_moment_μB": 1, "moment_on_the_guest_μB": 0.67, "highest_filled_orbital": {"eV": -0.25, "percent_on_the_guest": 8}, "lowest_empty_orbital": {"eV": 3.52, "percent_on_the_guest": 59}}, "-1": {"is_settled": false, "nearest_atoms_Å": {"O": [1.99, 1.99, 2.2, 2.47], "Ti": [2.91, 3.02], "Zr": [2.95, 2.98], "Pb": [3.04]}, "guest_off_its_site_Å": 1.24, "largest_move_of_a_host_atom_Å": 0.26, "the_cell's_moment_μB": 0, "highest_filled_orbital": {"eV": 0.9, "percent_on_the_guest": 63}, "lowest_empty_orbital": {"eV": 4.05, "percent_on_the_guest": 1}}, "-3": {"is_settled": false, "nearest_atoms_Å": {"O": [2.15, 2.15, 2.15, 2.19], "Zr": [2.94, 2.98], "Ti": [2.96, 2.99], "Pb": [3.06]}, "guest_off_its_site_Å": 1.24, "largest_move_of_a_host_atom_Å": 0.36, "the_cell's_moment_μB": 0, "highest_filled_orbital": {"eV": 2.37, "percent_on_the_guest": 2}, "lowest_empty_orbital": {"eV": 4.16, "percent_on_the_guest": 0}}}}, "DD-RSH-CAM": {"moments_and_shares": "Hirshfeld's and Voronoi's, in our DFT code", "nearest_atoms_of_the_replaced_atom_Å": {"O": [2.44, 2.45, 2.45, 2.89, 2.9, 2.9, 2.92, 2.92, 2.93]}, "by_charge": {"+1": {"is_settled": false, "nearest_atoms_Å": {"O": [1.85, 1.85, 1.86, 1.86], "Pb": [2.91], "Zr": [2.95, 3.06], "Ti": [3.0, 3.0]}, "guest_off_its_site_Å": 1.51, "largest_move_of_a_host_atom_Å": 0.37, "the_cell's_moment_μB": 0, "moment_on_the_guest_μB": -0.54, "highest_filled_orbital": {"eV": -0.26, "percent_on_the_guest": 1}, "lowest_empty_orbital": {"eV": 1.45, "percent_on_the_guest": 22}}, "0": {"is_settled": false, "nearest_atoms_Å": {"O": [1.95, 1.95, 1.95, 1.96], "Zr": [2.93, 3.04], "Ti": [2.96, 2.98], "Pb": [2.97]}, "guest_off_its_site_Å": 1.41, "largest_move_of_a_host_atom_Å": 0.3, "the_cell's_moment_μB": 1, "moment_on_the_guest_μB": 0.81, "highest_filled_orbital": {"eV": -0.28, "percent_on_the_guest": 1}, "lowest_empty_orbital": {"eV": 4.73, "percent_on_the_guest": 0}}, "-3": {"is_settled": false, "nearest_atoms_Å": {"O": [2.15, 2.16, 2.18, 2.21], "Ti": [2.97, 3.01], "Zr": [2.98, 2.99], "Pb": [3.16]}, "guest_off_its_site_Å": 1.14, "largest_move_of_a_host_atom_Å": 0.37, "the_cell's_moment_μB": 0, "highest_filled_orbital": {"eV": 1.57, "percent_on_the_guest": 2}, "lowest_empty_orbital": {"eV": 4.81, "percent_on_the_guest": 1}}}}}, "structure": {"host": {"relaxed_in": "r²SCAN", "relaxed_by": "our DFT code", "cell": {"a": 5.734, "c": 14.243}, "sites": [["Pb", "3a", 0, 0, 0], ["Pb", "3a", 0, 0, 0.4975], ["Zr", "3a", 0, 0, 0.7297], ["Ti", "3a", 0, 0, 0.2297], ["O", "9b", 0.1667, 0.8333, 0.2936], ["O", "9b", 0.1768, 0.8232, 0.7988]], "starting_structure": "a calculated one from the Materials Project"}, "defect_in_r²SCAN": {"supercell_vectors_Å": [[5.734, -6.621, -4.748], [-2.867, 8.276, -4.748], [5.734, 6.621, 4.748]], "the_16_nearest_atoms_from_the_guest_by_charge_Å": {"+1": [["O", 0.18, 1.42, 1.16], ["O", 0.1, -1.57, -0.97], ["O", -1.13, -0.88, 1.17], ["O", 1.41, 0.71, -0.96], ["Pb", 1.87, -1.07, 1.92], ["Ti", -1.23, -2.69, 0.33], ["Zr", 1.79, -1.0, -2.17], ["Ti", 1.72, 2.42, 0.33], ["Zr", -1.2, 0.7, 2.7], ["O", 0.37, 3.22, -1.03], ["O", -2.61, -2.0, -0.99], ["O", 0.26, -0.13, -3.49], ["O", -2.76, 1.58, 1.51], ["O", 0.29, -3.39, 1.31], ["O", 3.05, 1.53, 1.37], ["O", 0.41, -0.17, 3.73]], "0": [["O", 1.52, 0.75, -0.98], ["O", 0.16, -1.7, -0.95], ["O", 0.22, 1.5, 1.24], ["O", -1.15, -0.96, 1.27], ["Pb", 1.91, -1.09, 1.92], ["Zr", 1.8, -1.0, -2.08], ["Ti", -1.16, -2.69, 0.38], ["Ti", 1.75, 2.37, 0.38], ["Zr", -1.11, 0.7, 2.72], ["O", -2.58, -2.0, -0.96], ["O", 0.44, 3.25, -1.01], ["O", 0.29, -0.17, -3.46], ["O", -2.78, 1.49, 1.54], ["O", 3.08, 1.49, 1.39], ["O", 0.28, -3.47, 1.36], ["O", 0.43, -0.21, 3.76]], "-1": [["O", 1.5, 0.62, -1.03], ["O", -1.09, -1.08, 1.17], ["O", 0.26, 1.63, 1.41], ["O", 0.27, -2.28, -1.14], ["Ti", 1.72, 2.24, 0.35], ["Pb", 1.87, -1.26, 1.83], ["Zr", 1.71, -1.15, -2.09], ["Zr", -1.1, 0.56, 2.66], ["Ti", -1.13, -2.8, 0.3], ["O", 0.45, 3.12, -1.04], ["O", -2.76, 1.33, 1.46], ["O", -2.51, -2.07, -1.05], ["O", 0.25, -0.38, -3.5], ["O", 3.07, 1.32, 1.3], ["O", 0.43, -0.33, 3.68], ["O", 0.26, -3.64, 1.3]], "-3": [["O", 1.3, -1.11, 1.09], ["O", -0.1, 1.6, 1.32], ["Ti", -1.64, 1.98, 0.01], ["O", -0.11, -2.35, -1.35], ["Pb", -1.93, -1.25, 1.47], ["Zr", -1.56, -1.0, -2.11], ["Zr", 1.19, 0.5, 2.56], ["O", -2.3, 0.84, -1.51], ["Ti", 1.19, -2.78, 0.1], ["O", -0.31, 2.88, -1.2], ["O", 2.79, 1.47, 1.35], ["O", -2.96, 1.33, 1.2], ["O", -0.18, -0.21, -3.53], ["O", 2.62, -2.12, -1.14], ["O", -0.27, -0.35, 3.59], ["O", -0.19, -3.54, 1.15]]}}}, "notes": {"on all the methods": ["Charges from +1 to −3 were calculated, in a supercell of 60 atoms whose images lie 10.0 Å apart. There, at one mean-value k-point, away from Γ, VASP relaxed 105 defect structures with PBEsol, and then, with r²SCAN, the best at each charge that the defect held. A relaxation stops, often at its first step in the second functional, once it is predicted to gain under 4 meV more in the first or 8 meV in the second (16 after its first step), and that gain is counted. One that runs out of steps may have up to 50 meV left. The size correction (after Kumagai and Oba) uses a static permittivity of 30 to 177 by axis. Of the structures in PBEsol, 48 began from random distortions on the reported site, at charges of +1, 0, −1 and −3, and eight of these came to no usable end. Where PBEsol left other forms near the best there, the lowest few were relaxed in r²SCAN too. Last, five in PBEsol began from the best structure of a nearby charge. That stage, with its finds carried to nearby charges, lowered the first supercell's own state by 0.61 eV at −3. Each of two sites of Pb had its own search through the charges. The numbers here are for the site Pb2, on which the defect costs least in r²SCAN, to within 0.05 eV, at a charge of 0.", "The levels on the other site are only for information, and are from r²SCAN's energies in the first supercell, counted from HSE06's valence-band top. On Pb1 it costs 0.06 eV more in mid-gap, and has (+1/0) at 1.02 eV; (0/−1) at 2.15 eV.", "Only the nearest neighbours are listed, so longer bonds may be left out.", "An element's sites are numbered in the order in which the structure lists them.", "Every value leaves out spin–orbit coupling, which in r²SCAN narrows the host's gap by 0.03 eV (1%).", "The host was relaxed with its symmetry kept. On a coarser k-mesh that both codes took, VASP's gap with the supercell's PAW files differs from our DFT code's in HSE06 by −0.056 eV (−1.4%), and in DD-RSH-CAM by +0.013 eV (+0.3%). The conduction-band bottom is set by our DFT code's gap, so depths below it from VASP's cells would change by as much against VASP's own.", "DD-RSH-CAM's share of exact exchange comes from the electronic permittivity in r²SCAN, and wasn't made self-consistent. Fitted to the screening in the random-phase approximation on r²SCAN's bands, its inverse range is 1.40 Å⁻¹.", "The search can still miss a lower structure. In 91 settled defects of a random sample, twelve further random starting structures at each charge that they held lowered the least energy at some Fermi level by over 0.1 eV in 11, in r²SCAN's first supercell. The median of those falls was 0.4 eV (17% of the gap), and the largest 1.9 eV. Counting unstable charges too, 27 of 424 states fell by over 0.1 eV. This record's values include no such further random structures.", "To scale any error here, 0.1 eV is 2.6% of this crystal's gap in HSE06. The tests and other runs of ours that the methods' notes cite mostly used earlier builds of the programs."], "on r²SCAN": ["Aligned by the mean electrostatic potential, HSE06's valence-band top lies 0.43 eV below r²SCAN's, and its conduction-band bottom 0.46 eV above r²SCAN's, whose gap is 2.99 eV with the supercell's settings. Unless it is said below, a deep level stays put while those edges move, so its depth changes by that edge's shift.", "With r²SCAN, VASP also relaxed the states that are stable or nearly so in a larger supercell, of 130 atoms whose images lie 12.8 Å apart, and corrected them likewise. That changed their energies by −0.02 eV at +1, 0.00 eV at 0, −0.03 eV at −1 and −0.03 eV at −3. The results include those changes, while the structures and the relaxation that follows a capture are the first cell's. Any other charge takes the change of the nearest one that was repeated. Counting from the valence-band top, the first cell alone gave (+1/0) at 1.01 eV; (0/−1) at 2.20 eV; (−1/−3) unsettled at 3.69 eV.", "The level (−1/−3) is where those two charges cross, but the charge −2 may be stable between them, since no sure result came of the search for a distortion that traps its hole. The charge of −1 may not be stable at all, since the state at a charge of −2 may lie lower.", "At a charge of −1, it has 4 O at 1.92 to 2.56 Å, where Pb had 9 O at 2.48 to 2.90 Å (of which 5 O are now 3.32 to 4.37 Å away), and lies 1.4 Å off the site. At a charge of 0, with one unpaired electron and 58% of the atoms' spin on one Cu, it has 4 O at 1.96 Å, where Pb had 9 O at 2.48 to 2.90 Å (of which 5 O are now 3.40 to 4.34 Å away), and lies 1.4 Å off the site. At a charge of +1, it has 4 O at 1.85 Å, where Pb had 9 O at 2.48 to 2.90 Å (of which 5 O are now 3.40 to 4.35 Å away), and lies 1.5 Å off the site. At a charge of −3, it has 4 O at 2.03 to 2.88 Å, where Pb had 9 O at 2.48 to 2.90 Å (of which 5 O are now 3.14 to 4.27 Å away), and lies 1.5 Å off the site, and one O atom has moved 0.8 Å away from the defect's site.", "These energies put the crystal 31 meV per atom above its competing phases of other formulas, so it is taken as level with them, which narrows the chemical potentials' range or fixes them.", "At a charge of −1 the defect can capture a hole from the valence-band top, which frees 2.16 eV. The atoms then move, by 5.6 amu^½ Å in mass-weighted distance, and give 1.32 eV to phonons, so the emission peaks at 0.84 eV. Of that relaxation, 0.29 eV is the correction for the cell's size, mostly for the ions' polarisation beyond it. The motion and its forces are only those within the cell. The two states' parabolas cross 0.13 eV up, which is the classical barrier to capture without light. Any error in HSE06's gap passes into these energies. With the atoms held, the captured hole's level lies near its band as the supercell's own run has that, which needn't be at the edge from which these energies count. So it may be mixed with that band's states, which would weaken the forces, and the phonons' energy, the Huang–Rhys factor and any emission's width aren't settled. This isn't the light of a transition within Cu's own d or f shells, which wasn't calculated. In our tests of an earlier version of this method in GaN, emission peaks were 0.15 to 0.9 eV too low, or 4 to 26% of its gap.", "At a charge of +1 at least one starting structure didn't settle, or moved atoms too far out for this cell, and is left out. Where Cu has a partly filled d or f shell, its levels are less sure, since r²SCAN misplaces such a shell. No sure result came of the search for a distortion that traps a hole at a charge of −3, so a lower state at a charge of −2 may have been missed.", "These further numbers aren't settled. At a charge of −2 the search for a trapped hole found one that is bound by 2.81 eV, but its level reached the gap's other edge, where this method can't follow it. The distortion that traps the hole costs 0.37 eV, so that its light would peak at 0.71 eV. With a calculated band mass of 0.67 free-electron masses, a hydrogen-like model would bind the hole at a charge of −2 by under 0.01 eV.", "O₂ is taken as no richer than at 1000 K and 1 bar, and all else is at 0 K. With the Fermi level less than 0.06 eV above the valence-band top, or less than 0.75 eV below the conduction-band bottom, its energy is below zero, so it would form until it had pushed the Fermi level back.", "The level (−1/−3) lies inside r²SCAN's own conduction band, and would leave the gap if it moved with that edge to HSE06's. By this method, the last electron at a charge of −3 is bound hardly more deeply, if at all, than one that traps itself in the perfect crystal, which gains 0.39 eV with its self-interaction avoided. So it may belong or pass to the host, and that charge may not be stable. In such a compound of Pb and Ti, HSE06's gap may be too wide as well as too narrow, and the levels' depths err with it. The edges' error also passes into the formation energies of charged states, and of those with a shallow or localised carrier.", "The chemical potentials rest on energies at 0 K in r²SCAN, by our DFT code, of the elements, the host and any competing phases, each relaxed within its symmetry and searched for lower magnetic states in small cells. Those phases were picked from lists of known and predicted crystals by earlier calculations and learned potentials' estimates, so one may have been missed. Unmeasured cells that seem to be only the host with a little of the guest weren't counted.", "The formation energy depends only on the difference between the two chemical potentials, and other pairs may give the same."], "on HSE06": ["Our DFT code then relaxed the perfect cell and seven of the defect's structures in HSE06, on the same lattice. The perfect cell's atoms moved by up to 0.04 Å, which gained 0.07 eV, and the defect's structures were given the same moves beforehand. The valence-band top and the gap of 3.92 eV are HSE06's by our DFT code for the crystal's own cell, whose atoms were relaxed likewise, but on a k-mesh and with its symmetry kept. That widened the gap by 0.04 eV.", "At each structure's end our DFT code searched for a lower electronic state, with the net spin free. The atoms were held in that search, so it can miss a state that is lower only once they have moved. For the states that count it found none more than 0.03 eV lower.", "At a charge of +1 the defect was also relaxed from the structure and spin that it has in DD-RSH-CAM, which gave no clearly lower state that it holds tightly. At a charge of −1 the defect was also relaxed from the structure and spin that it has in DD-RSH-CAM, which gave no clearly lower state that it holds tightly. At a charge of −3 the defect was also relaxed from the structure and spin that it has in DD-RSH-CAM, which gave the state that counts, whose gain on relaxing is from there.", "With r²SCAN, VASP also relaxed the states that are stable or nearly so in a larger supercell, of 130 atoms whose images lie 12.8 Å apart, and corrected them likewise. That changed their energies by −0.02 eV at +1, 0.00 eV at 0, −0.03 eV at −1 and −0.03 eV at −3. HSE06 wasn't run in that cell, and its energies at those charges are given the same changes. Any other charge takes the change of the nearest one that was repeated.", "As the Fermi level rises through the gap, the defect's charge seems to go from +1 to 0, then −1, then −3. (+1/0) isn't settled, and came out 0.68 eV above the valence-band top and 3.24 eV below the conduction-band bottom. (0/−1) isn't settled, and came out 2.33 eV above the valence-band top and 1.59 eV below the conduction-band bottom. (−1/−3) isn't settled: at a charge of −2, no sure result came of the search for a distortion that traps its hole. Whatever that state's energy, the charges −1 and −3 cross 3.35 eV above the valence-band top and 0.57 eV below the conduction-band bottom. The charge of −1 may not be stable at all, since the state at a charge of −2 may lie lower.", "Counting from the valence-band top, the study from r²SCAN's energies, in HSE06's gap of 3.88 eV on r²SCAN's structure, has (+1/0) at 1.03 eV; (0/−1) at 2.16 eV; (−1/−3) unsettled at 3.69 eV.", "At a charge of −1, it has 4 O at 1.99 to 2.47 Å, where Pb had 9 O at 2.44 to 2.92 Å (of which 5 O are now 3.26 to 4.20 Å away), and lies 1.2 Å off the site. At a charge of 0, with one unpaired electron and 66% of the atoms' spin on one Cu, it has 4 O at 1.96 Å, where Pb had 9 O at 2.44 to 2.92 Å (of which 5 O are now 3.39 to 4.33 Å away), and lies 1.4 Å off the site. At a charge of +1, it has 4 O at 1.83 Å, where Pb had 9 O at 2.44 to 2.92 Å (of which 5 O are now 3.42 to 4.39 Å away), and lies 1.5 Å off the site. At a charge of −3, it has 4 O at 2.15 to 2.19 Å, where Pb had 9 O at 2.44 to 2.92 Å (of which 5 O are now 3.25 to 4.10 Å away), and lies 1.2 Å off the site.", "The defect's own relaxation in HSE06 gained 0.08 eV at +1, 0.04 eV at 0, 0.09 eV at −1 and 0.04 eV at −3.", "The following capture's numbers are only for information, and aren't settled, since its level isn't. At a charge of −1 the defect can capture a hole from the valence-band top, which frees 2.33 eV. The atoms then move, by 5.4 amu^½ Å in mass-weighted distance, and give 1.52 eV to phonons, so the emission peaks at 0.82 eV. Of that relaxation, 0.33 eV is the correction for the cell's size, mostly for the ions' polarisation beyond it. The motion and its forces are only those within the cell. By the forces that set off that motion, the phonons' mean energy is 46 meV, and so the Huang–Rhys factor is 33. That makes the band 0.62 eV wide at half its height in the cold, and 0.74 eV at 300 K. The two states' parabolas cross 0.11 eV up, which is the classical barrier to capture without light. Any error in HSE06's gap passes into these energies.", "At a charge of +1 at least one starting structure didn't settle, or moved atoms too far out for this cell, and is left out. Where Cu has a partly filled d or f shell, its levels are less sure, since its starting structures and spins come from semilocal functionals, and a hybrid too can misplace such a shell. No sure result came of the search for a distortion that traps a hole at a charge of −3, so a lower state at a charge of −2 may have been missed.", "In such a compound of Pb and Ti, HSE06's gap may be too wide as well as too narrow, and the levels' depths err with it."], "on DD-RSH-CAM": ["Our DFT code then relaxed the perfect cell and seven of the defect's structures in DD-RSH-CAM, on the same lattice. The perfect cell's atoms moved by up to 0.06 Å, which gained 0.17 eV, and the defect's structures were given the same moves beforehand. The valence-band top and the gap of 4.42 eV are DD-RSH-CAM's by our DFT code for the crystal's own cell, whose atoms were relaxed likewise, but on a k-mesh and with its symmetry kept. That widened the gap by 0.05 eV. DD-RSH-CAM's share of exact exchange falls from 100% at short range to 16% at long range, which is the inverse of the crystal's electronic permittivity, and is half way between at 0.3 Å. Where a band edge is made of d levels whose shell isn't full, DD-RSH-CAM's gap can be far too wide: by 1 to 3 eV in the monoxides from MnO to NiO (Liu et al., 2020, J. Phys.: Condens. Matter 32, 015502). In our tests it is 0.7 eV too wide in TiO₂, whose shell is empty, and in LiCoO₂, whose cobalt has no moment, it is 6.5 eV where HSE06 gives 4.2.", "At each structure's end our DFT code searched for a lower electronic state, with the net spin free. The atoms were held in that search, so it can miss a state that is lower only once they have moved. At a charge of +1 the state that counts is that search's, with opposed moments and no net spin, and lies 0.05 eV below the state with no net spin from which the search began, which is part of its gain on relaxing. At a charge of −3 the state that counts is that search's, with opposed moments and no net spin, and lies 1.81 eV below the state with no net spin from which the search began, which is part of its gain on relaxing.", "At a charge of +1 the defect was also relaxed from the structure and spin that it has in HSE06, which gave no clearly lower state that it holds tightly. At a charge of −1 the defect was also relaxed from the structure and spin that it has in HSE06, which gave no clearly lower state that it holds tightly. At a charge of −3 the defect was also relaxed from the structure and spin that it has in HSE06, which gave no clearly lower state that it holds tightly.", "With r²SCAN, VASP also relaxed the states that are stable or nearly so in a larger supercell, of 130 atoms whose images lie 12.8 Å apart, and corrected them likewise. That changed their energies by −0.02 eV at +1, 0.00 eV at 0, −0.03 eV at −1 and −0.03 eV at −3. DD-RSH-CAM wasn't run in that cell, and its energies at those charges are given the same changes. Any other charge takes the change of the nearest one that was repeated.", "As the Fermi level rises through the gap, the defect's charge seems to go from +1 to 0, then −3. (+1/0) isn't settled, and came out 0.13 eV above the valence-band top and 4.28 eV below the conduction-band bottom. (0/−3) isn't settled: at a charge of −2, no sure result came of the search for a distortion that traps its hole. Whatever that state's energy, the charges −1 and −3 cross 3.33 eV above the valence-band top and 1.08 eV below the conduction-band bottom. The charge of 0 may not be stable at all, since the state at a charge of −2 may lie lower.", "Counting from the valence-band top, the study from r²SCAN's energies, in HSE06's gap of 3.9 eV, has (+1/0) at 1.03 eV; (0/−1) at 2.16 eV; (−1/−3) unsettled at 3.69 eV. That puts (+1/0) 2.85 eV and (0/−1) 1.72 eV below HSE06's conduction-band bottom.", "At a charge of 0, with one unpaired electron and 78% of the atoms' spin on one Cu, it has 4 O at 1.95 Å, where Pb had 9 O at 2.42 to 2.92 Å (of which 5 O are now 3.38 to 4.34 Å away), and lies 1.4 Å off the site. At a charge of +1, it has 4 O at 1.85 Å, where Pb had 9 O at 2.42 to 2.92 Å (of which 5 O are now 3.40 to 4.42 Å away), and lies 1.5 Å off the site. At a charge of −3, it has 4 O at 2.15 to 2.21 Å, where Pb had 9 O at 2.42 to 2.92 Å (of which 5 O are now 3.21 to 4.01 Å away), and lies 1.1 Å off the site.", "The defect's own relaxation in DD-RSH-CAM gained 0.25 eV at +1, 0.12 eV at 0, 0.33 eV at −1 and 2.11 eV at −3.", "The following capture's numbers are only for information, and aren't settled, since one of its two states isn't counted as stable. At a charge of −1 the defect can capture a hole from the valence-band top, which frees 3.39 eV. The atoms then move, by 5.7 amu^½ Å in mass-weighted distance, and give 1.70 eV to phonons, so the emission peaks at 1.69 eV. Of that relaxation, 0.37 eV is the correction for the cell's size, mostly for the ions' polarisation beyond it. The motion and its forces are only those within the cell. By the forces that set off that motion, the phonons' mean energy is 49 meV, and so the Huang–Rhys factor is 35. That makes the band 0.68 eV wide at half its height in the cold, and 0.79 eV at 300 K. The two states' parabolas cross 0.42 eV up, which is the classical barrier to capture without light. Any error in DD-RSH-CAM's gap passes into these energies. This capture is at the level (0/−1), 3.39 eV above the valence-band top and 1.03 eV below the conduction-band bottom. That isn't among the levels above, since the state at a charge of −1 misses being stable by 0.03 eV where it comes nearest. In that state, it has 4 O at 2.11 to 2.30 Å, where Pb had 9 O at 2.42 to 2.92 Å (of which 5 O are now 3.20 to 4.00 Å away), and lies 1.1 Å off the site.", "At a charge of +1 at least one starting structure didn't settle, or moved atoms too far out for this cell, and is left out. Where Cu has a partly filled d or f shell, its levels are less sure, since its starting structures and spins come from semilocal functionals, and a hybrid too can misplace such a shell. No sure result came of the search for a distortion that traps a hole at a charge of −3, so a lower state at a charge of −2 may have been missed.", "These further numbers aren't settled. By DD-RSH-CAM's own states, at +1, 0, −1 and −3, (0/−3) lies 1.06 eV below the conduction-band bottom."]}, "run_times": ["HSE06 single point, with a search for lower states, in our DFT code, 2 runs (60 atoms): 232 to 346 s each on 8 vCPUs (AMD EPYC, Intel Xeon).", "HSE06 relaxation, with a search for lower states, in our DFT code, 8 runs (60 atoms): 218 to 1,727 s each on 8 vCPUs (AMD EPYC, Intel Xeon).", "HSE06 band edges of the host in our DFT code (10 atoms): 26 s on 16 vCPUs (AMD EPYC).", "HSE06 relaxation of the host's own cell in our DFT code (10 atoms): 149 s on 8 vCPUs (Intel Xeon).", "HSE06 band edges of the host in our DFT code (10 atoms): 80 s on 8 vCPUs (Intel Xeon).", "DD-RSH-CAM single point, with a search for lower states, in our DFT code, 2 runs (60 atoms): 562 to 583 s each on 8 vCPUs (AMD EPYC).", "DD-RSH-CAM relaxation, with a search for lower states, in our DFT code, 9 runs (60 atoms): 348 to 18,651 s each on 8 vCPUs (AMD EPYC, Intel Xeon).", "DD-RSH-CAM band edges of the host in our DFT code (10 atoms): 46 s on 16 vCPUs (AMD EPYC).", "DD-RSH-CAM relaxation of the host's own cell in our DFT code (10 atoms): 126 s on 8 vCPUs (AMD EPYC).", "DD-RSH-CAM band edges of the host in our DFT code (10 atoms): 94 s on 8 vCPUs (AMD EPYC).", "HSE06 single point of a reference in our DFT code, 2 runs (1 atoms): 18 to 38 s each on 8 vCPUs (AMD EPYC).", "r²SCAN single point, with a search for lower states, in our DFT code, 5 runs (60 atoms): 41 to 128 s each on 8 vCPUs (AMD EPYC, Intel Xeon).", "r²SCAN single point of a reference in our DFT code, 2 runs (1 atoms): 4 s each on 8 vCPUs (AMD EPYC).", "G₀W₀ of the host in our DFT code (10 atoms): 34 s on 16 vCPUs (Intel Xeon).", "G₀W₀ of a doped supercell in our DFT code, 2 runs (60 atoms): 87 to 94 s each on 16 vCPUs (Intel Xeon)."]}